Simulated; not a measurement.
{"formula": "BiNbO4", "space_group": "Cmc2_1", "property": "Raman spectrum", "method": {"name": "harmonic modes at Γ, from force constants, Born charges and Raman tensors by perturbation theory in r²SCAN, with Placzek's formula for a powder's areas at 532 nm and 300 K, off resonance", "program": "The DFT code, with our own scripts for the modes, their symmetries and their areas", "known_error": "In our tests on 40 insulators, half of 110 measured Raman lines were met within 1.4%, and nine in ten within 7%; none of those crystals had an imaginary mode at Γ."}, "notes": ["Strongest means of largest area. Widths aren't calculated, and a narrow line may stand taller.", "A mode whose frequency is imaginary or zero has no Raman strength.", "Only a few kinds of bond are examined in naming a mode's motion, so it may also stretch others.", "A negative frequency is an imaginary one.", "The vibrations are calculated without spin–orbit coupling, which can shift them with such heavy atoms.", "The remaining notes are on the crystal's structure and ground state.", "With spin–orbit coupling a gap in r²SCAN is usually too narrow, so it needn't be nearer the real one than the gap without."], "caution": "Some of these results are doubtful; see the notes after them.", "values": {"lines_allowed_by_symmetry": 33, "strongest_line_cm-1": null, "strongest_line_percent_of_area": null, "strongest_line_efficiency_1e-9_per_cm_per_sr": null, "total_efficiency_1e-9_per_cm_per_sr": null, "lines": [{"frequency_cm-1": -118, "symmetry": "B1", "area_percent_of_strongest": null, "kinetic_energy_and_motion": "O 50%, Nb 49%; stretches Nb–O"}, {"frequency_cm-1": -87, "symmetry": "A2", "area_percent_of_strongest": null, "kinetic_energy_and_motion": "Nb 93%"}, {"frequency_cm-1": 63, "symmetry": "A2", "area_percent_of_strongest": null, "kinetic_energy_and_motion": "Bi 94%"}, {"frequency_cm-1": 66, "symmetry": "A1", "area_percent_of_strongest": null, "kinetic_energy_and_motion": "Bi 39%, O 36%, Nb 24%"}, {"frequency_cm-1": 78, "symmetry": "B1", "area_percent_of_strongest": null, "kinetic_energy_and_motion": "Bi 41%, O 33%, Nb 25%"}, {"frequency_cm-1": 103, "symmetry": "A1", "area_percent_of_strongest": null, "kinetic_energy_and_motion": "Bi 77%"}, {"frequency_cm-1": 112, "symmetry": "B2", "area_percent_of_strongest": null, "kinetic_energy_and_motion": "Bi 83%"}, {"frequency_cm-1": 129, "symmetry": "A1", "area_percent_of_strongest": null, "kinetic_energy_and_motion": "O 59%, Nb 21%, Bi 20%"}, {"frequency_cm-1": 132, "symmetry": "B2", "area_percent_of_strongest": null, "kinetic_energy_and_motion": "O 58%, Nb 31%"}, {"frequency_cm-1": 148, "symmetry": "B2", "area_percent_of_strongest": null, "kinetic_energy_and_motion": "Bi 36%, Nb 32%, O 32%"}, {"frequency_cm-1": 231, "symmetry": "A1", "area_percent_of_strongest": null, "kinetic_energy_and_motion": "O 85%"}, {"frequency_cm-1": 233, "symmetry": "A2", "area_percent_of_strongest": null, "kinetic_energy_and_motion": "O 98%"}, {"frequency_cm-1": 244, "symmetry": "B2", "area_percent_of_strongest": null, "kinetic_energy_and_motion": "O 75%, Nb 23%"}, {"frequency_cm-1": 258, "symmetry": "A1", "area_percent_of_strongest": null, "kinetic_energy_and_motion": "O 70%, Nb 28%"}, {"frequency_cm-1": 283, "symmetry": "B1", "area_percent_of_strongest": null, "kinetic_energy_and_motion": "O 99%"}, {"frequency_cm-1": 289, "symmetry": "B2", "area_percent_of_strongest": null, "kinetic_energy_and_motion": "O 96%"}, {"frequency_cm-1": 290, "symmetry": "A2", "area_percent_of_strongest": null, "kinetic_energy_and_motion": "O 99%"}, {"frequency_cm-1": 293, "symmetry": "A1", "area_percent_of_strongest": null, "kinetic_energy_and_motion": "O 84%, Nb 16%"}, {"frequency_cm-1": 319, "symmetry": "A2", "area_percent_of_strongest": null, "kinetic_energy_and_motion": "O 100%"}, {"frequency_cm-1": 331, "symmetry": "B2", "area_percent_of_strongest": null, "kinetic_energy_and_motion": "O 79%, Nb 19%"}, {"frequency_cm-1": 348, "symmetry": "A1", "area_percent_of_strongest": null, "kinetic_energy_and_motion": "O 58%, Nb 41%"}, {"frequency_cm-1": 387, "symmetry": "B2", "area_percent_of_strongest": null, "kinetic_energy_and_motion": "Nb 52%, O 45%"}, {"frequency_cm-1": 397, "symmetry": "A1", "area_percent_of_strongest": null, "kinetic_energy_and_motion": "O 98%; stretches Nb–O"}, {"frequency_cm-1": 430, "symmetry": "B1", "area_percent_of_strongest": null, "kinetic_energy_and_motion": "O 100%"}, {"frequency_cm-1": 439, "symmetry": "B2", "area_percent_of_strongest": null, "kinetic_energy_and_motion": "O 93%"}, {"frequency_cm-1": 444, "symmetry": "A1", "area_percent_of_strongest": null, "kinetic_energy_and_motion": "O 99%"}, {"frequency_cm-1": 480, "symmetry": "B2", "area_percent_of_strongest": null, "kinetic_energy_and_motion": "O 99%; stretches Nb–O"}, {"frequency_cm-1": 494, "symmetry": "A2", "area_percent_of_strongest": null, "kinetic_energy_and_motion": "O 100%; stretches Nb–O"}, {"frequency_cm-1": 502, "symmetry": "B1", "area_percent_of_strongest": null, "kinetic_energy_and_motion": "O 100%; stretches Nb–O"}, {"frequency_cm-1": 576, "symmetry": "B2", "area_percent_of_strongest": null, "kinetic_energy_and_motion": "O 96%"}, {"frequency_cm-1": 644, "symmetry": "A1", "area_percent_of_strongest": null, "kinetic_energy_and_motion": "O 96%; stretches Nb–O"}, {"frequency_cm-1": 685, "symmetry": "A1", "area_percent_of_strongest": null, "kinetic_energy_and_motion": "O 85%; stretches Nb–O"}, {"frequency_cm-1": 876, "symmetry": "B2", "area_percent_of_strongest": null, "kinetic_energy_and_motion": "O 97%; stretches Nb–O"}], "optical_modes_by_where_symmetry_allows_them": {"Raman": "6A2", "Raman and infrared": "11A1 + 5B1 + 11B2"}, "mean_electronic_permittivity": 5.9}, "structure": {"cell": {"a": 3.915, "b": 15.102, "c": 5.645}, "sites": [["Bi", "4a", 0, 0.1923, 0], ["Nb", "4a", 0, 0.4178, 0.0448], ["O", "4a", 0, 0.0933, 0.5827], ["O", "4a", 0, 0.3008, 0.2763], ["O", "4a", 0, 0.3242, 0.8064], ["O", "4a", 0, 0.4804, 0.3631]], "relaxed_in": "r²SCAN", "starting_structure": "a calculated one from the Open Quantum Materials Database"}, "ground_state": {"method": "r²SCAN", "program": "dft", "energy_above_hull_meV_per_atom": 25, "magnetic_order": "none"}, "notes_on_the_results": {"notes": ["By the unsettled areas, the line of largest area above 50 cm⁻¹, at 63 cm⁻¹ and of symmetry A2, has an efficiency of 640 × 10⁻⁹ per cm and steradian, and 18% of the area of all the transverse lines above 50 cm⁻¹. Together, they have 3577 × 10⁻⁹ per cm and steradian.", "No strongest line or area counts as a value, since the structure is unstable as calculated.", "In the vibration at 63 cm⁻¹, with the largest move of an atom taken as 0.1 Å, the first-order changes of length include −0.03 to +0.03 Å for Nb–O (1.85 to 2.20 Å long, and changing most at 1.98) and −0.10 to +0.10 Å for Bi–O (2.26 to 2.62 Å long, and changing most at 2.62).", "For the three strongest lines by the unsettled areas, the sites with at least 15% of the kinetic energy are: Bi (94%) in the A2 line at 63 cm⁻¹; Bi (39%), Nb (24%) and O1 (18%) in the A1 line at 66 cm⁻¹; O4 (36%), Nb (21%) and Bi (20%) in the A1 line at 129 cm⁻¹. An element's sites are numbered in the structure's order.", "An imaginary frequency means that in r²SCAN the crystal would distort along that vibration. Moving the atoms along the vibration at 118i cm⁻¹ would lower the space group to Cc.", "Polar modes are given at their transverse frequencies, with only the Raman area that is scattered within about 15 cm⁻¹ of those. Their longitudinal and oblique waves scatter at other frequencies, up to 939 cm⁻¹, and are left out of the lines, the total and the shares.", "Its harmonic spectrum, by frozen waves, has a mode of 117i cm⁻¹ at Γ, so the crystal may distort at 0 K, and all of this is for the undistorted structure.", "The remaining notes are on the crystal's structure and ground state.", "The crystal lies 25 meV per atom above another structure of this formula, a measured one (COD 1532718) in space group Pnna.", "Without spin–orbit coupling, a wide gap in r²SCAN of an oxide of Bi is typically within about 10% of the measured edge of absorption."]}, "run_times": {"this_property": ["r²SCAN DFPT Γ-point phonons, permittivity and Born charges with their ground state (12 atoms, 48 k-points, further k-points of its own for the field's response): 29 s on 16 vCPUs (AMD EPYC).", "r²SCAN DFPT Raman tensors and χ⁽²⁾ with their ground state (12 atoms, 48 k-points, 486-point k-mesh for the density and further k-points of its own for the field's response): 2.5 min on 16 vCPUs (AMD EPYC).", "Together these used 48 vCPU-minutes."]}}